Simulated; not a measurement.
{"material": "amorphous Al₀.₆Y₀.₄O₁.₂₉N₀.₁₄ on GaN", "family": "amorphous insulators on GaN and silicon carbide", "design": {"channel": "GaN", "host": "Al", "guest": "Y", "share": 0.4, "nitrogen": 0.1}, "what": "one periodic stack of amorphous Al₀.₆Y₀.₄O₁.₂₉N₀.₁₄ and GaN(0001), with two interfaces", "formula": "Al30Ga120Y20H18N128O72", "method": "Quenched from the melt with the learned potential PET-MAD, and partly relaxed in r²SCAN with the channel's inner planes held. The barriers use this stack's line-up, HSE06 edges for the channel, and dielectric-dependent PBE0 edges for the vibrating glass. The channel is two mirrored halves, whose backs are capped with hydrogen and face each other across a gap.", "check_against_measurements": {"summary": "Barriers for holes were compared with 18 photoemission values from three groups, mostly of simple oxides on GaN. A change of insulator within one group's values was 0.63 eV off, against 1.03 eV for predicting no change, but among the metal oxides alone it was hardly better than predicting no change. Barriers for electrons failed the same check (1.6 eV off, no better than no change), and oxynitrides, the interface's own dipole and the other properties are unchecked.", "properties": {"barrier for holes": {"bar": "missed, with an error in a change of 0.63 eV, where 0.5 was allowed and predicting no change gives 1.03", "least_change_taken_as_resolved": "0.65 eV"}}, "failed": {"barrier for electrons": "an error in a change of 1.63 eV, against a bar of 0.50 and 1.60 for predicting no change"}}, "known_limit": "Against 12 measured cases on GaN and SiC, ten of this method's conduction edges were within about 0.8 eV, as often high as low. MgO's was about 3 eV too low, and that of an oxide of Al and Ti 1.5 eV too high. So a change in the barrier for electrons between insulators was no better than predicting none.", "caveats": ["By our own rule, a cell is partly crystallised if its cations' strongest Bragg peak is over half a perfect crystal's. Glassy ones have 0.15 to 0.4 of it, and some lie between.", "The hybrid's gaps of these glasses can miss those of real films by about 2 eV either way. Silica's is 9.9 eV against a measured 8.9 (Afanas'ev and Stesmans, 2000), and MgO's barriers on GaN are 2.3 eV for holes and 0.1 for electrons, against a measured 1.2 and 2.8 (Supardan and colleagues, 2019)."], "against_photoemission": "This very pair wasn't compared. In the check's Al₂O₃ on GaN, the insulator's conduction edge over the channel's valence edge is 0.13 eV above the median of 3 series of measurements (whose values span 0.8 eV), and the barrier for holes is within 0.1 eV of the median of 2 series of measurements (whose values span 0.8 eV). In the check's Al₀.₆₄Ti₀.₃₆O₁.₆₈ on GaN, the insulator's conduction edge over the channel's valence edge is 1.55 eV above one group's measured value, and the barrier for holes is 0.66 eV above one group's measured value. Nitrogen moves the valence edge, and this design may miss by another amount.", "quench_ps": 13.8, "partly_crystallised": false, "strongest_bragg_peak_of_the_cations": 0.252, "barriers_ev": {"electrons": 1.557, "holes": 1.008}, "r2scan_gap_at_one_k_point_ev": 2.147, "largest_force_left_ev_angstrom": 0.085, "structure_from_learned_potential": {"lattice_angstrom": [[9.567, 5.524, 0.0], [-9.567, 5.524, 0.0], [0.0, 0.0, 46.524]], "sites_fractional": [["Ga", 0.9874, 0.497, 0.608], ["Ga", 0.1622, 0.8303, 0.6025], ["Ga", 0.9985, 0.0001, 0.5988], ["Ga", 0.1624, 0.3397, 0.6003], ["Ga", 0.3233, 0.6636, 0.605], ["Ga", 0.3242, 0.1671, 0.5998], ["Ga", 0.5024, 0.4967, 0.6039], ["Ga", 0.66, 0.8307, 0.6034], ["Ga", 0.4911, 0.9939, 0.6029], ["Ga", 0.6511, 0.3196, 0.6025], ["Ga", 0.8287, 0.6665, 0.604], ["Ga", 0.8281, 0.1625, 0.6036], ["N", 0.1568, 0.6594, 0.59], ["N", 0.3271, 0.9991, 0.5891], ["N", 0.1621, 0.1708, 0.587], ["N", 0.3365, 0.5037, 0.59], ["N", 0.4925, 0.8293, 0.59], ["N", 0.4931, 0.33, 0.588], ["N", 0.6649, 0.6671, 0.5895], ["N", 0.8271, 0.9964, 0.589], ["N", 0.6597, 0.1591, 0.5894], ["N", 0.8203, 0.4938, 0.5911], ["N", 0.9953, 0.8291, 0.5887], ["N", 0.9907, 0.3348, 0.5898], ["Ga", 0.1651, 0.6645, 0.5481], ["Ga", 0.3327, 0.9994, 0.547], ["Ga", 0.1665, 0.1677, 0.5458], ["Ga", 0.3349, 0.5015, 0.5477], ["Ga", 0.4988, 0.8323, 0.5477], ["Ga", 0.4999, 0.3339, 0.5465], ["Ga", 0.667, 0.6669, 0.5476], ["Ga", 0.8317, 0.9996, 0.547], ["Ga", 0.666, 0.1657, 0.5473], ["Ga", 0.8325, 0.4994, 0.5484], ["Ga", 0.9993, 0.8317, 0.5468], ["Ga", 0.998, 0.3342, 0.5477], ["N", 0.0, 0.5, 0.5335], ["N", 0.1667, 0.8333, 0.5335], ["N", 0.0, 0.0, 0.5335], ["N", 0.1667, 0.3333, 0.5335], ["N", 0.3333, 0.6667, 0.5335], ["N", 0.3333, 0.1667, 0.5335], ["N", 0.5, 0.5, 0.5335], ["N", 0.6667, 0.8333, 0.5335], ["N", 0.5, 0.0, 0.5335], ["N", 0.6667, 0.3333, 0.5335], ["N", 0.8333, 0.6667, 0.5335], ["N", 0.8333, 0.1667, 0.5335], ["Ga", 0.0, 0.5, 0.4914], ["Ga", 0.1667, 0.8333, 0.4914], ["Ga", 0.0, 0.0, 0.4914], ["Ga", 0.1667, 0.3333, 0.4914], ["Ga", 0.3333, 0.6667, 0.4914], ["Ga", 0.3333, 0.1667, 0.4914], ["Ga", 0.5, 0.5, 0.4914], ["Ga", 0.6667, 0.8333, 0.4914], ["Ga", 0.5, 0.0, 0.4914], ["Ga", 0.6667, 0.3333, 0.4914], ["Ga", 0.8333, 0.6667, 0.4914], ["Ga", 0.8333, 0.1667, 0.4914], ["N", 0.1667, 0.6667, 0.4777], ["N", 0.3333, 1.0, 0.4777], ["N", 0.1667, 0.1667, 0.4777], ["N", 0.3333, 0.5, 0.4777], ["N", 0.5, 0.8333, 0.4777], ["N", 0.5, 0.3333, 0.4777], ["N", 0.6667, 0.6667, 0.4777], ["N", 0.8333, 1.0, 0.4777], ["N", 0.6667, 0.1667, 0.4777], ["N", 0.8333, 0.5, 0.4777], ["N", 0.0, 0.8333, 0.4777], ["N", 1.0, 0.3333, 0.4777], ["Ga", 0.1667, 0.6667, 0.4356], ["Ga", 0.3333, 1.0, 0.4356], ["Ga", 0.1667, 0.1667, 0.4356], ["Ga", 0.3333, 0.5, 0.4356], ["Ga", 0.5, 0.8333, 0.4356], ["Ga", 0.5, 0.3333, 0.4356], ["Ga", 0.6667, 0.6667, 0.4356], ["Ga", 0.8333, 1.0, 0.4356], ["Ga", 0.6667, 0.1667, 0.4356], ["Ga", 0.8333, 0.5, 0.4356], ["Ga", 0.0, 0.8333, 0.4356], ["Ga", 1.0, 0.3333, 0.4356], ["N", 0.0, 0.5, 0.4218], ["N", 0.1667, 0.8333, 0.4218], ["N", 0.0, 0.0, 0.4218], ["N", 0.1667, 0.3333, 0.4218], ["N", 0.3333, 0.6667, 0.4218], ["N", 0.3333, 0.1667, 0.4218], ["N", 0.5, 0.5, 0.4218], ["N", 0.6667, 0.8333, 0.4218], ["N", 0.5, 0.0, 0.4218], ["N", 0.6667, 0.3333, 0.4218], ["N", 0.8333, 0.6667, 0.4218], ["N", 0.8333, 0.1667, 0.4218], ["Ga", 0.0, 0.5, 0.3798], ["Ga", 0.1667, 0.8333, 0.3798], ["Ga", 0.0, 0.0, 0.3798], ["Ga", 0.1667, 0.3333, 0.3798], ["Ga", 0.3333, 0.6667, 0.3798], ["Ga", 0.3333, 0.1667, 0.3798], ["Ga", 0.5, 0.5, 0.3798], ["Ga", 0.6667, 0.8333, 0.3798], ["Ga", 0.5, 0.0, 0.3798], ["Ga", 0.6667, 0.3333, 0.3798], ["Ga", 0.8333, 0.6667, 0.3798], ["Ga", 0.8333, 0.1667, 0.3798], ["N", 0.1667, 0.6667, 0.366], ["N", 0.3333, 1.0, 0.366], ["N", 0.1667, 0.1667, 0.366], ["N", 0.3333, 0.5, 0.366], ["N", 0.5, 0.8333, 0.366], ["N", 0.5, 0.3333, 0.366], ["N", 0.6667, 0.6667, 0.366], ["N", 0.8333, 1.0, 0.366], ["N", 0.6667, 0.1667, 0.366], ["N", 0.8333, 0.5, 0.366], ["N", 0.0, 0.8333, 0.366], ["N", 1.0, 0.3333, 0.366], ["H", 0.3333, 1.0, 0.3441], ["H", 0.1667, 0.1667, 0.3441], ["H", 0.3333, 0.5, 0.3441], ["H", 0.5, 0.8333, 0.3441], ["H", 0.6667, 0.6667, 0.3441], ["H", 0.6667, 0.1667, 0.3441], ["H", 0.8333, 0.5, 0.3441], ["H", 0.0, 0.8333, 0.3441], ["H", 1.0, 0.3333, 0.3441], ["Ga", 0.0066, 0.5087, 0.0011], ["Ga", 0.1716, 0.8379, 0.0019], ["Ga", 0.0011, 0.0018, 0.0015], ["Ga", 0.1704, 0.3389, 0.9993], ["Ga", 0.3391, 0.6693, 0.0], ["Ga", 0.3381, 0.1695, 0.0001], ["Ga", 0.5034, 0.4978, 0.9974], ["Ga", 0.6704, 0.8365, 0.0003], ["Ga", 0.506, 0.9986, 0.9998], ["Ga", 0.6707, 0.3343, 0.9985], ["Ga", 0.8357, 0.6668, 0.004], ["Ga", 0.8434, 0.1772, 0.9993], ["N", 0.1758, 0.6728, 0.0145], ["N", 0.3408, 0.0035, 0.0137], ["N", 0.169, 0.1703, 0.013], ["N", 0.3392, 0.5031, 0.0127], ["N", 0.5037, 0.8321, 0.0141], ["N", 0.5041, 0.3349, 0.0136], ["N", 0.6661, 0.6673, 0.0136], ["N", 0.8352, 0.0052, 0.0133], ["N", 0.6713, 0.1675, 0.0132], ["N", 0.8363, 0.5005, 0.0151], ["N", 0.0041, 0.8362, 0.0152], ["N", 0.0064, 0.3404, 0.0144], ["Ga", 0.1679, 0.6671, 0.0562], ["Ga", 0.3351, 0.001, 0.0558], ["Ga", 0.1675, 0.1678, 0.0555], ["Ga", 0.3345, 0.5004, 0.0552], ["Ga", 0.5002, 0.8331, 0.056], ["Ga", 0.5012, 0.3341, 0.0553], ["Ga", 0.6652, 0.6661, 0.0558], ["Ga", 0.8332, 0.0011, 0.0557], ["Ga", 0.6675, 0.1672, 0.0552], ["Ga", 0.8332, 0.4988, 0.0564], ["Ga", 0.0009, 0.8338, 0.0567], ["Ga", 0.0008, 0.3339, 0.0559], ["N", 0.0, 0.5, 0.0696], ["N", 0.1667, 0.8333, 0.0696], ["N", 0.0, 0.0, 0.0696], ["N", 0.1667, 0.3333, 0.0696], ["N", 0.3333, 0.6667, 0.0696], ["N", 0.3333, 0.1667, 0.0696], ["N", 0.5, 0.5, 0.0696], ["N", 0.6667, 0.8333, 0.0696], ["N", 0.5, 0.0, 0.0696], ["N", 0.6667, 0.3333, 0.0696], ["N", 0.8333, 0.6667, 0.0696], ["N", 0.8333, 0.1667, 0.0696], ["Ga", 0.0, 0.5, 0.1116], ["Ga", 0.1667, 0.8333, 0.1116], ["Ga", 0.0, 0.0, 0.1116], ["Ga", 0.1667, 0.3333, 0.1116], ["Ga", 0.3333, 0.6667, 0.1116], ["Ga", 0.3333, 0.1667, 0.1116], ["Ga", 0.5, 0.5, 0.1116], ["Ga", 0.6667, 0.8333, 0.1116], ["Ga", 0.5, 0.0, 0.1116], ["Ga", 0.6667, 0.3333, 0.1116], ["Ga", 0.8333, 0.6667, 0.1116], ["Ga", 0.8333, 0.1667, 0.1116], ["N", 0.1667, 0.6667, 0.1254], ["N", 0.3333, 1.0, 0.1254], ["N", 0.1667, 0.1667, 0.1254], ["N", 0.3333, 0.5, 0.1254], ["N", 0.5, 0.8333, 0.1254], ["N", 0.5, 0.3333, 0.1254], ["N", 0.6667, 0.6667, 0.1254], ["N", 0.8333, 1.0, 0.1254], ["N", 0.6667, 0.1667, 0.1254], ["N", 0.8333, 0.5, 0.1254], ["N", 0.0, 0.8333, 0.1254], ["N", 1.0, 0.3333, 0.1254], ["Ga", 0.1667, 0.6667, 0.1675], ["Ga", 0.3333, 1.0, 0.1675], ["Ga", 0.1667, 0.1667, 0.1675], ["Ga", 0.3333, 0.5, 0.1675], ["Ga", 0.5, 0.8333, 0.1675], ["Ga", 0.5, 0.3333, 0.1675], ["Ga", 0.6667, 0.6667, 0.1675], ["Ga", 0.8333, 1.0, 0.1675], ["Ga", 0.6667, 0.1667, 0.1675], ["Ga", 0.8333, 0.5, 0.1675], ["Ga", 0.0, 0.8333, 0.1675], ["Ga", 1.0, 0.3333, 0.1675], ["N", 0.0, 0.5, 0.1812], ["N", 0.1667, 0.8333, 0.1812], ["N", 0.0, 0.0, 0.1812], ["N", 0.1667, 0.3333, 0.1812], ["N", 0.3333, 0.6667, 0.1812], ["N", 0.3333, 0.1667, 0.1812], ["N", 0.5, 0.5, 0.1812], ["N", 0.6667, 0.8333, 0.1812], ["N", 0.5, 0.0, 0.1812], ["N", 0.6667, 0.3333, 0.1812], ["N", 0.8333, 0.6667, 0.1812], ["N", 0.8333, 0.1667, 0.1812], ["Ga", 0.0, 0.5, 0.2233], ["Ga", 0.1667, 0.8333, 0.2233], ["Ga", 0.0, 0.0, 0.2233], ["Ga", 0.1667, 0.3333, 0.2233], ["Ga", 0.3333, 0.6667, 0.2233], ["Ga", 0.3333, 0.1667, 0.2233], ["Ga", 0.5, 0.5, 0.2233], ["Ga", 0.6667, 0.8333, 0.2233], ["Ga", 0.5, 0.0, 0.2233], ["Ga", 0.6667, 0.3333, 0.2233], ["Ga", 0.8333, 0.6667, 0.2233], ["Ga", 0.8333, 0.1667, 0.2233], ["N", 0.1667, 0.6667, 0.2371], ["N", 0.3333, 1.0, 0.2371], ["N", 0.1667, 0.1667, 0.2371], ["N", 0.3333, 0.5, 0.2371], ["N", 0.5, 0.8333, 0.2371], ["N", 0.5, 0.3333, 0.2371], ["N", 0.6667, 0.6667, 0.2371], ["N", 0.8333, 1.0, 0.2371], ["N", 0.6667, 0.1667, 0.2371], ["N", 0.8333, 0.5, 0.2371], ["N", 0.0, 0.8333, 0.2371], ["N", 1.0, 0.3333, 0.2371], ["H", 0.3333, 1.0, 0.259], ["H", 0.1667, 0.1667, 0.259], ["H", 0.3333, 0.5, 0.259], ["H", 0.5, 0.8333, 0.259], ["H", 0.6667, 0.6667, 0.259], ["H", 0.6667, 0.1667, 0.259], ["H", 0.8333, 0.5, 0.259], ["H", 0.0, 0.8333, 0.259], ["H", 1.0, 0.3333, 0.259], ["O", 0.8101, 0.0176, 0.6942], ["Al", 0.8914, 0.6733, 0.887], ["Al", 0.2175, 0.3181, 0.7926], ["O", 0.6933, 0.2928, 0.7521], ["O", 0.7908, 0.0927, 0.8134], ["O", 0.7155, 0.6194, 0.875], ["O", 0.7433, 0.2794, 0.6891], ["O", 0.6248, 0.2453, 0.9008], ["O", 0.3211, 0.6643, 0.645], ["O", 0.3456, 0.6914, 0.9567], ["O", 0.1586, 0.7159, 0.7919], ["O", 0.3281, 0.1549, 0.9607], ["O", 0.5268, 0.6418, 0.8512], ["O", 0.9803, 0.593, 0.8658], ["N", 0.0586, 0.4342, 0.9071], ["O", 0.5688, 0.5368, 0.7599], ["N", 0.0171, 0.5357, 0.9604], ["O", 0.2473, 0.2939, 0.8531], ["Al", 0.5588, 0.1526, 0.7735], ["O", 0.86, 0.7954, 0.7041], ["Al", 0.0218, 0.3802, 0.9452], ["O", 0.3084, 0.1693, 0.6413], ["O", 0.4981, 0.4243, 0.832], ["Y", 0.8983, 0.9821, 0.7943], ["Al", 0.2186, 0.0457, 0.7737], ["O", 0.3957, 0.5432, 0.71], ["Al", 0.0048, 0.6811, 0.6579], ["Y", 0.7075, 0.4534, 0.6674], ["Al", 0.2837, 0.1886, 0.8776], ["O", 0.3874, 0.0559, 0.6904], ["O", 0.1576, 0.3321, 0.6396], ["O", 0.8504, 0.6836, 0.6458], ["Y", 0.3378, 0.8407, 0.7667], ["Al", 0.1593, 0.1823, 0.6516], ["Al", 0.5264, 0.8265, 0.9393], ["O", 0.0889, 0.1868, 0.6841], ["Y", 0.7816, 0.4789, 0.78], ["Al", 0.6206, 0.7097, 0.8832], ["O", 0.5861, 0.2698, 0.8026], ["O", 0.0842, 0.095, 0.8914], ["O", 0.5698, 0.9624, 0.8507], ["Al", 0.8411, 0.5159, 0.9494], ["O", 0.8457, 0.5396, 0.9124], ["N", 0.1349, 0.9875, 0.7354], ["O", 0.317, 0.0777, 0.9026], ["Al", 0.4358, 0.2513, 0.8201], ["O", 0.5898, 0.269, 0.6417], ["O", 0.9618, 0.3483, 0.8438], ["Al", 0.9221, 0.2683, 0.8089], ["O", 0.6549, 0.8158, 0.8012], ["O", 0.0289, 0.0205, 0.6377], ["O", 0.9025, 0.8168, 0.915], ["O", 0.4808, 0.4706, 0.9581], ["Al", 0.1823, 0.6938, 0.946], ["O", 0.6559, 0.8237, 0.6437], ["Al", 0.7745, 0.2496, 0.7248], ["O", 0.5224, 0.6932, 0.9135], ["O", 0.8181, 0.149, 0.6431], ["Al", 0.9353, 0.9334, 0.8856], ["O", 0.1965, 0.3584, 0.757], ["Y", 0.0444, 0.7717, 0.826], ["Y", 0.9723, 0.3182, 0.6696], ["Al", 0.328, 0.0962, 0.723], ["O", 0.9775, 0.9656, 0.9624], ["O", 0.6632, 0.0662, 0.7286], ["O", 0.9644, 0.3298, 0.7209], ["Y", 0.3406, 0.492, 0.9296], ["Y", 0.3799, 0.9528, 0.8747], ["O", 0.4026, 0.6795, 0.7648], ["Al", 0.4434, 0.7112, 0.7247], ["O", 0.2897, 0.4793, 0.8109], ["O", 0.7591, 0.8913, 0.8782], ["O", 0.5374, 0.9741, 0.9615], ["O", 0.0626, 0.7338, 0.6943], ["Al", 0.685, 0.0022, 0.8797], ["O", 0.9798, 0.8334, 0.8643], ["Al", 0.005, 0.8052, 0.7226], ["Y", 0.2925, 0.8075, 0.6778], ["Y", 0.0677, 0.2861, 0.8754], ["O", 0.3628, 0.1288, 0.849], ["O", 0.6794, 0.8283, 0.9587], ["O", 0.2997, 0.2148, 0.7932], ["Y", 0.1164, 0.4969, 0.7493], ["O", 0.1663, 0.3708, 0.96], ["Y", 0.4955, 0.2985, 0.9309], ["Al", 0.7468, 0.965, 0.7295], ["O", 0.8261, 0.6616, 0.9637], ["Al", 0.5667, 0.6955, 0.772], ["O", 0.8945, 0.0426, 0.7522], ["O", 0.7984, 0.6243, 0.8169], ["Al", 0.4668, 0.4456, 0.7268], ["N", 0.3824, 0.0621, 0.7582], ["O", 0.6288, 0.5185, 0.7058], ["O", 0.5329, 0.9902, 0.7893], ["Al", 0.4304, 0.1273, 0.655], ["O", 0.2415, 0.5299, 0.8648], ["N", 0.6413, 0.7792, 0.7371], ["Y", 0.6428, 0.0412, 0.6757], ["O", 0.5605, 0.9459, 0.9082], ["O", 0.8237, 0.1623, 0.8908], ["Al", 0.8299, 0.8123, 0.9495], ["Al", 0.6211, 0.9524, 0.815], ["O", 0.0793, 0.9444, 0.7982], ["O", 0.4604, 0.9896, 0.6432], ["Al", 0.6514, 0.583, 0.8384], ["Y", 0.1472, 0.5554, 0.8223], ["O", 0.1782, 0.8369, 0.9618], ["Y", 0.0919, 0.1762, 0.7281], ["O", 0.8739, 0.6683, 0.7476], ["N", 0.9633, 0.4265, 0.7875], ["O", 0.8808, 0.2181, 0.9594], ["Y", 0.1616, 0.9944, 0.9362], ["O", 0.2742, 0.7173, 0.725], ["O", 0.1566, 0.8156, 0.6419], ["O", 0.2265, 0.763, 0.8514], ["O", 0.4918, 0.8165, 0.6917], ["O", 0.2185, 0.747, 0.9096], ["Al", 0.3624, 0.4767, 0.8452], ["Al", 0.7284, 0.6719, 0.7285], ["Y", 0.688, 0.1521, 0.9353], ["Y", 0.4762, 0.631, 0.665], ["N", 0.957, 0.4999, 0.649], ["O", 0.353, 0.2671, 0.722], ["O", 0.5427, 0.5009, 0.6428], ["O", 0.3587, 0.3416, 0.9027], ["Y", 0.8565, 0.8965, 0.6652], ["Al", 0.1484, 0.6119, 0.8833], ["O", 0.0452, 0.2076, 0.8041], ["Y", 0.8332, 0.3715, 0.8816], ["N", 0.6887, 0.3438, 0.9585]]}, "structure_after_r2scan": {"lattice_angstrom": [[9.567, 5.524, 0.0], [-9.567, 5.524, 0.0], [0.0, 0.0, 46.524]], "sites_fractional": [["Ga", 0.9885, 0.4971, 0.6078], ["Ga", 0.1636, 0.8307, 0.6027], ["Ga", 0.9995, 0.0006, 0.5992], ["Ga", 0.1634, 0.3397, 0.6003], ["Ga", 0.3245, 0.6639, 0.605], ["Ga", 0.3254, 0.1672, 0.6001], ["Ga", 0.5035, 0.4969, 0.6039], ["Ga", 0.6611, 0.8309, 0.6034], ["Ga", 0.4927, 0.9945, 0.603], ["Ga", 0.652, 0.32, 0.6026], ["Ga", 0.8297, 0.6662, 0.6039], ["Ga", 0.8293, 0.1632, 0.6037], ["N", 0.1584, 0.6602, 0.59], ["N", 0.3285, 0.9995, 0.5892], ["N", 0.1634, 0.1706, 0.5871], ["N", 0.3375, 0.504, 0.59], ["N", 0.4937, 0.8298, 0.59], ["N", 0.4938, 0.33, 0.5881], ["N", 0.6661, 0.6673, 0.5895], ["N", 0.8283, 0.9969, 0.5891], ["N", 0.6607, 0.1597, 0.5893], ["N", 0.8209, 0.4937, 0.591], ["N", 0.9966, 0.8299, 0.5888], ["N", 0.9919, 0.3348, 0.5897], ["Ga", 0.1653, 0.6646, 0.5481], ["Ga", 0.3328, 0.9995, 0.5471], ["Ga", 0.1667, 0.1677, 0.5459], ["Ga", 0.3351, 0.5017, 0.5478], ["Ga", 0.4989, 0.8324, 0.5478], ["Ga", 0.4999, 0.3339, 0.5467], ["Ga", 0.6672, 0.667, 0.5476], ["Ga", 0.8318, 0.9996, 0.5472], ["Ga", 0.6661, 0.1657, 0.5474], ["Ga", 0.8324, 0.4994, 0.5484], ["Ga", 0.9994, 0.8318, 0.547], ["Ga", 0.9981, 0.3343, 0.5478], ["N", 0.0, 0.5, 0.5335], ["N", 0.1667, 0.8333, 0.5335], ["N", 0.0, 0.0, 0.5335], ["N", 0.1667, 0.3333, 0.5335], ["N", 0.3333, 0.6667, 0.5335], ["N", 0.3333, 0.1667, 0.5335], ["N", 0.5, 0.5, 0.5335], ["N", 0.6667, 0.8333, 0.5335], ["N", 0.5, 0.0, 0.5335], ["N", 0.6667, 0.3333, 0.5335], ["N", 0.8333, 0.6667, 0.5335], ["N", 0.8333, 0.1667, 0.5335], ["Ga", 0.0, 0.5, 0.4914], ["Ga", 0.1667, 0.8333, 0.4914], ["Ga", 0.0, 0.0, 0.4914], ["Ga", 0.1667, 0.3333, 0.4914], ["Ga", 0.3333, 0.6667, 0.4914], ["Ga", 0.3333, 0.1667, 0.4914], ["Ga", 0.5, 0.5, 0.4914], ["Ga", 0.6667, 0.8333, 0.4914], ["Ga", 0.5, 0.0, 0.4914], ["Ga", 0.6667, 0.3333, 0.4914], ["Ga", 0.8333, 0.6667, 0.4914], ["Ga", 0.8333, 0.1667, 0.4914], ["N", 0.1667, 0.6667, 0.4777], ["N", 0.3333, 1.0, 0.4777], ["N", 0.1667, 0.1667, 0.4777], ["N", 0.3333, 0.5, 0.4777], ["N", 0.5, 0.8333, 0.4777], ["N", 0.5, 0.3333, 0.4777], ["N", 0.6667, 0.6667, 0.4777], ["N", 0.8333, 1.0, 0.4777], ["N", 0.6667, 0.1667, 0.4777], ["N", 0.8333, 0.5, 0.4777], ["N", 0.0, 0.8333, 0.4777], ["N", 1.0, 0.3333, 0.4777], ["Ga", 0.1667, 0.6667, 0.4356], ["Ga", 0.3333, 1.0, 0.4356], ["Ga", 0.1667, 0.1667, 0.4356], ["Ga", 0.3333, 0.5, 0.4356], ["Ga", 0.5, 0.8333, 0.4356], ["Ga", 0.5, 0.3333, 0.4356], ["Ga", 0.6667, 0.6667, 0.4356], ["Ga", 0.8333, 1.0, 0.4356], ["Ga", 0.6667, 0.1667, 0.4356], ["Ga", 0.8333, 0.5, 0.4356], ["Ga", 0.0, 0.8333, 0.4356], ["Ga", 1.0, 0.3333, 0.4356], ["N", 0.0, 0.5, 0.4218], ["N", 0.1667, 0.8333, 0.4218], ["N", 0.0, 0.0, 0.4218], ["N", 0.1667, 0.3333, 0.4218], ["N", 0.3333, 0.6667, 0.4218], ["N", 0.3333, 0.1667, 0.4218], ["N", 0.5, 0.5, 0.4218], ["N", 0.6667, 0.8333, 0.4218], ["N", 0.5, 0.0, 0.4218], ["N", 0.6667, 0.3333, 0.4218], ["N", 0.8333, 0.6667, 0.4218], ["N", 0.8333, 0.1667, 0.4218], ["Ga", 0.0, 0.5, 0.3798], ["Ga", 0.1667, 0.8333, 0.3798], ["Ga", 0.0, 0.0, 0.3798], ["Ga", 0.1667, 0.3333, 0.3798], ["Ga", 0.3333, 0.6667, 0.3798], ["Ga", 0.3333, 0.1667, 0.3798], ["Ga", 0.5, 0.5, 0.3798], ["Ga", 0.6667, 0.8333, 0.3798], ["Ga", 0.5, 0.0, 0.3798], ["Ga", 0.6667, 0.3333, 0.3798], ["Ga", 0.8333, 0.6667, 0.3798], ["Ga", 0.8333, 0.1667, 0.3798], ["N", 0.1667, 0.6667, 0.366], ["N", 0.3333, 1.0, 0.366], ["N", 0.1667, 0.1667, 0.366], ["N", 0.3333, 0.5, 0.366], ["N", 0.5, 0.8333, 0.366], ["N", 0.5, 0.3333, 0.366], ["N", 0.6667, 0.6667, 0.366], ["N", 0.8333, 1.0, 0.366], ["N", 0.6667, 0.1667, 0.366], ["N", 0.8333, 0.5, 0.366], ["N", 0.0, 0.8333, 0.366], ["N", 1.0, 0.3333, 0.366], ["H", 0.3333, 1.0, 0.3441], ["H", 0.1667, 0.1667, 0.3441], ["H", 0.3333, 0.5, 0.3441], ["H", 0.5, 0.8333, 0.3441], ["H", 0.6667, 0.6667, 0.3441], ["H", 0.6667, 0.1667, 0.3441], ["H", 0.8333, 0.5, 0.3441], ["H", 0.0, 0.8333, 0.3441], ["H", 1.0, 0.3333, 0.3441], ["Ga", 0.0066, 0.5082, 0.001], ["Ga", 0.1719, 0.8371, 0.0018], ["Ga", 0.0015, 0.0011, 0.0011], ["Ga", 0.1708, 0.3386, 0.9994], ["Ga", 0.3394, 0.669, 0.9998], ["Ga", 0.3382, 0.1684, 0.9998], ["Ga", 0.5033, 0.4968, 0.9973], ["Ga", 0.6709, 0.8359, 0.0001], ["Ga", 0.5064, 0.9979, 0.9996], ["Ga", 0.6708, 0.3335, 0.9983], ["Ga", 0.8359, 0.6663, 0.0038], ["Ga", 0.8437, 0.1767, 0.9992], ["N", 0.1763, 0.6722, 0.0145], ["N", 0.3412, 0.0027, 0.0137], ["N", 0.1693, 0.1697, 0.0128], ["N", 0.3395, 0.503, 0.0128], ["N", 0.5042, 0.8314, 0.014], ["N", 0.5039, 0.334, 0.0135], ["N", 0.6665, 0.6668, 0.0135], ["N", 0.8357, 0.0047, 0.0132], ["N", 0.6717, 0.1667, 0.0132], ["N", 0.8365, 0.5003, 0.0151], ["N", 0.0045, 0.8357, 0.015], ["N", 0.0066, 0.34, 0.0145], ["Ga", 0.168, 0.6671, 0.0561], ["Ga", 0.3351, 0.001, 0.0557], ["Ga", 0.1674, 0.1677, 0.0553], ["Ga", 0.3345, 0.5005, 0.0551], ["Ga", 0.5002, 0.833, 0.0559], ["Ga", 0.5011, 0.3339, 0.0552], ["Ga", 0.6651, 0.666, 0.0556], ["Ga", 0.8332, 0.0011, 0.0556], ["Ga", 0.6675, 0.1671, 0.0551], ["Ga", 0.8332, 0.4989, 0.0563], ["Ga", 0.0008, 0.8338, 0.0566], ["Ga", 0.0008, 0.334, 0.0559], ["N", 0.0, 0.5, 0.0696], ["N", 0.1667, 0.8333, 0.0696], ["N", 0.0, 0.0, 0.0696], ["N", 0.1667, 0.3333, 0.0696], ["N", 0.3333, 0.6667, 0.0696], ["N", 0.3333, 0.1667, 0.0696], ["N", 0.5, 0.5, 0.0696], ["N", 0.6667, 0.8333, 0.0696], ["N", 0.5, 0.0, 0.0696], ["N", 0.6667, 0.3333, 0.0696], ["N", 0.8333, 0.6667, 0.0696], ["N", 0.8333, 0.1667, 0.0696], ["Ga", 0.0, 0.5, 0.1116], ["Ga", 0.1667, 0.8333, 0.1116], ["Ga", 0.0, 0.0, 0.1116], ["Ga", 0.1667, 0.3333, 0.1116], ["Ga", 0.3333, 0.6667, 0.1116], ["Ga", 0.3333, 0.1667, 0.1116], ["Ga", 0.5, 0.5, 0.1116], ["Ga", 0.6667, 0.8333, 0.1116], ["Ga", 0.5, 0.0, 0.1116], ["Ga", 0.6667, 0.3333, 0.1116], ["Ga", 0.8333, 0.6667, 0.1116], ["Ga", 0.8333, 0.1667, 0.1116], ["N", 0.1667, 0.6667, 0.1254], ["N", 0.3333, 1.0, 0.1254], ["N", 0.1667, 0.1667, 0.1254], ["N", 0.3333, 0.5, 0.1254], ["N", 0.5, 0.8333, 0.1254], ["N", 0.5, 0.3333, 0.1254], ["N", 0.6667, 0.6667, 0.1254], ["N", 0.8333, 1.0, 0.1254], ["N", 0.6667, 0.1667, 0.1254], ["N", 0.8333, 0.5, 0.1254], ["N", 0.0, 0.8333, 0.1254], ["N", 1.0, 0.3333, 0.1254], ["Ga", 0.1667, 0.6667, 0.1675], ["Ga", 0.3333, 1.0, 0.1675], ["Ga", 0.1667, 0.1667, 0.1675], ["Ga", 0.3333, 0.5, 0.1675], ["Ga", 0.5, 0.8333, 0.1675], ["Ga", 0.5, 0.3333, 0.1675], ["Ga", 0.6667, 0.6667, 0.1675], ["Ga", 0.8333, 1.0, 0.1675], ["Ga", 0.6667, 0.1667, 0.1675], ["Ga", 0.8333, 0.5, 0.1675], ["Ga", 0.0, 0.8333, 0.1675], ["Ga", 1.0, 0.3333, 0.1675], ["N", 0.0, 0.5, 0.1812], ["N", 0.1667, 0.8333, 0.1812], ["N", 0.0, 0.0, 0.1812], ["N", 0.1667, 0.3333, 0.1812], ["N", 0.3333, 0.6667, 0.1812], ["N", 0.3333, 0.1667, 0.1812], ["N", 0.5, 0.5, 0.1812], ["N", 0.6667, 0.8333, 0.1812], ["N", 0.5, 0.0, 0.1812], ["N", 0.6667, 0.3333, 0.1812], ["N", 0.8333, 0.6667, 0.1812], ["N", 0.8333, 0.1667, 0.1812], ["Ga", 0.0, 0.5, 0.2233], ["Ga", 0.1667, 0.8333, 0.2233], ["Ga", 0.0, 0.0, 0.2233], ["Ga", 0.1667, 0.3333, 0.2233], ["Ga", 0.3333, 0.6667, 0.2233], ["Ga", 0.3333, 0.1667, 0.2233], ["Ga", 0.5, 0.5, 0.2233], ["Ga", 0.6667, 0.8333, 0.2233], ["Ga", 0.5, 0.0, 0.2233], ["Ga", 0.6667, 0.3333, 0.2233], ["Ga", 0.8333, 0.6667, 0.2233], ["Ga", 0.8333, 0.1667, 0.2233], ["N", 0.1667, 0.6667, 0.2371], ["N", 0.3333, 1.0, 0.2371], ["N", 0.1667, 0.1667, 0.2371], ["N", 0.3333, 0.5, 0.2371], ["N", 0.5, 0.8333, 0.2371], ["N", 0.5, 0.3333, 0.2371], ["N", 0.6667, 0.6667, 0.2371], ["N", 0.8333, 1.0, 0.2371], ["N", 0.6667, 0.1667, 0.2371], ["N", 0.8333, 0.5, 0.2371], ["N", 0.0, 0.8333, 0.2371], ["N", 1.0, 0.3333, 0.2371], ["H", 0.3333, 1.0, 0.259], ["H", 0.1667, 0.1667, 0.259], ["H", 0.3333, 0.5, 0.259], ["H", 0.5, 0.8333, 0.259], ["H", 0.6667, 0.6667, 0.259], ["H", 0.6667, 0.1667, 0.259], ["H", 0.8333, 0.5, 0.259], ["H", 0.0, 0.8333, 0.259], ["H", 1.0, 0.3333, 0.259], ["O", 0.8145, 0.0151, 0.6938], ["Al", 0.892, 0.6706, 0.8868], ["Al", 0.219, 0.3176, 0.7926], ["O", 0.6928, 0.2894, 0.7522], ["O", 0.7933, 0.0912, 0.8142], ["O", 0.7153, 0.6168, 0.8754], ["O", 0.7444, 0.2781, 0.6891], ["O", 0.6249, 0.2438, 0.9008], ["O", 0.3246, 0.6654, 0.6449], ["O", 0.3459, 0.6906, 0.9568], ["O", 0.1609, 0.7116, 0.7913], ["O", 0.3279, 0.1519, 0.9605], ["O", 0.5268, 0.6384, 0.8514], ["O", 0.9815, 0.591, 0.8661], ["N", 0.0583, 0.4328, 0.9075], ["O", 0.5743, 0.5368, 0.7597], ["N", 0.017, 0.5344, 0.9604], ["O", 0.2461, 0.2909, 0.853], ["Al", 0.5585, 0.1504, 0.7738], ["O", 0.8617, 0.7903, 0.704], ["Al", 0.0222, 0.3787, 0.9454], ["O", 0.3089, 0.1677, 0.6415], ["O", 0.4976, 0.4199, 0.8327], ["Y", 0.9005, 0.9814, 0.7945], ["Al", 0.2186, 0.043, 0.7735], ["O", 0.3998, 0.5424, 0.7099], ["Al", 0.0075, 0.6803, 0.6579], ["Y", 0.7104, 0.4524, 0.6677], ["Al", 0.2823, 0.1846, 0.8772], ["O", 0.3889, 0.0545, 0.6905], ["O", 0.1587, 0.332, 0.6393], ["O", 0.8532, 0.6828, 0.6454], ["Y", 0.3405, 0.8391, 0.7664], ["Al", 0.161, 0.1834, 0.652], ["Al", 0.5265, 0.825, 0.9392], ["O", 0.0949, 0.1934, 0.6845], ["Y", 0.7803, 0.4754, 0.7802], ["Al", 0.6204, 0.7072, 0.8833], ["O", 0.5847, 0.2676, 0.8025], ["O", 0.0842, 0.0907, 0.8908], ["O", 0.5698, 0.9594, 0.8506], ["Al", 0.8408, 0.5143, 0.9492], ["O", 0.8452, 0.5368, 0.9123], ["N", 0.1367, 0.9872, 0.735], ["O", 0.3177, 0.0756, 0.9024], ["Al", 0.434, 0.248, 0.82], ["O", 0.5906, 0.27, 0.6416], ["O", 0.9644, 0.3467, 0.844], ["Al", 0.9239, 0.2667, 0.8093], ["O", 0.6592, 0.8164, 0.8009], ["O", 0.0286, 0.0227, 0.6381], ["O", 0.9044, 0.8147, 0.9147], ["O", 0.48, 0.4687, 0.9582], ["Al", 0.1824, 0.6923, 0.9459], ["O", 0.6575, 0.8236, 0.6435], ["Al", 0.7751, 0.2485, 0.725], ["O", 0.5219, 0.6906, 0.9136], ["O", 0.8195, 0.1518, 0.643], ["Al", 0.9353, 0.9298, 0.8851], ["O", 0.1981, 0.3596, 0.7571], ["Y", 0.0442, 0.7672, 0.8253], ["Y", 0.9738, 0.3182, 0.67], ["Al", 0.3294, 0.095, 0.7231], ["O", 0.9784, 0.9637, 0.9621], ["O", 0.6671, 0.0645, 0.7279], ["O", 0.9649, 0.3311, 0.7211], ["Y", 0.3401, 0.4896, 0.9294], ["Y", 0.3788, 0.9496, 0.8741], ["O", 0.4074, 0.6796, 0.7645], ["Al", 0.4459, 0.7096, 0.7248], ["O", 0.2917, 0.4778, 0.8112], ["O", 0.7589, 0.8885, 0.8783], ["O", 0.5377, 0.9727, 0.9614], ["O", 0.0649, 0.7322, 0.6941], ["Al", 0.6853, 0.9999, 0.8796], ["O", 0.9773, 0.8291, 0.8636], ["Al", 0.0075, 0.8032, 0.7227], ["Y", 0.295, 0.8076, 0.6782], ["Y", 0.0682, 0.2835, 0.876], ["O", 0.3613, 0.1247, 0.8487], ["O", 0.6801, 0.8268, 0.9585], ["O", 0.2991, 0.2124, 0.793], ["Y", 0.1161, 0.4969, 0.7499], ["O", 0.167, 0.3704, 0.9602], ["Y", 0.4949, 0.2961, 0.9304], ["Al", 0.7512, 0.9638, 0.7292], ["O", 0.8266, 0.6604, 0.9635], ["Al", 0.5711, 0.6958, 0.7718], ["O", 0.8972, 0.0411, 0.7522], ["O", 0.7969, 0.6187, 0.8172], ["Al", 0.4701, 0.4445, 0.7269], ["N", 0.3826, 0.0598, 0.7583], ["O", 0.6315, 0.5157, 0.7058], ["O", 0.5358, 0.9893, 0.7892], ["Al", 0.4325, 0.1273, 0.6554], ["O", 0.2419, 0.5275, 0.8654], ["N", 0.645, 0.7778, 0.7366], ["Y", 0.6465, 0.0399, 0.6759], ["O", 0.5618, 0.9435, 0.9082], ["O", 0.8232, 0.1602, 0.8909], ["Al", 0.8309, 0.8107, 0.949], ["Al", 0.6238, 0.9514, 0.8149], ["O", 0.0797, 0.9405, 0.7978], ["O", 0.4642, 0.9912, 0.6432], ["Al", 0.6508, 0.5778, 0.8389], ["Y", 0.1499, 0.5547, 0.8226], ["O", 0.1786, 0.835, 0.9619], ["Y", 0.0945, 0.1767, 0.7285], ["O", 0.8771, 0.6658, 0.7477], ["N", 0.9629, 0.4245, 0.788], ["O", 0.8806, 0.2169, 0.9595], ["Y", 0.1625, 0.9911, 0.9357], ["O", 0.2761, 0.7146, 0.7247], ["O", 0.1586, 0.8159, 0.642], ["O", 0.2267, 0.7612, 0.8509], ["O", 0.4941, 0.8158, 0.6918], ["O", 0.2178, 0.7453, 0.9095], ["Al", 0.3625, 0.4736, 0.8456], ["Al", 0.7307, 0.6689, 0.7288], ["Y", 0.6885, 0.1503, 0.935], ["Y", 0.4777, 0.6302, 0.6653], ["N", 0.9597, 0.4996, 0.6487], ["O", 0.3563, 0.2665, 0.722], ["O", 0.5448, 0.502, 0.6427], ["O", 0.356, 0.3378, 0.9027], ["Y", 0.8569, 0.8904, 0.6652], ["Al", 0.1475, 0.6082, 0.8837], ["O", 0.0468, 0.2065, 0.8038], ["Y", 0.8323, 0.3687, 0.8812], ["N", 0.689, 0.342, 0.9584]]}, "definitions": "The barrier for holes is the channel's valence edge less the insulator's, and that for electrons is the insulator's conduction edge less the channel's. By our own rule, the glass's valence edge passes over one filled level for every 20 anions, which in oxides usually puts it 0.2 to 0.7 eV under the highest, and with nitrogen can put it further. Its conduction edge passes over up to as many empty levels that are spread over fewer than ten atoms.", "run_times": ["r²SCAN and HSE06 on the channel's crystal (4 atoms): 11 s on 16 vCPUs (Intel Xeon).", "melt, quench and vibrations of the glass with PET-MAD, 6 runs (114 atoms): 3,074 to 3,183 s each on 4 vCPUs (AMD EPYC).", "r²SCAN relaxation of the glass in the DFT code, 6 runs (114 atoms): 112 to 227 s each on 16 vCPUs (AMD EPYC).", "levels of the glass in the DFT code, once with HSE06 and twice with dielectric-dependent PBE0, 6 runs (114 atoms): 201 to 405 s each on 16 vCPUs (AMD EPYC, Intel Xeon).", "melt and quench of the insulator on the channel with PET-MAD, 10 runs (298 atoms): 1,437 to 3,565 s each on 16 vCPUs (AMD EPYC).", "r²SCAN relaxation of the stack in the DFT code, 10 runs (388 atoms): 409 to 1,476 s each on 16 vCPUs (AMD EPYC, Intel Xeon)."]}